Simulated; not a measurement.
{"formula": "Ca2TaMoO6", "space_group": "C2/m", "property": "altermagnetism and spin splitting", "method": {"name": "r²SCAN+U (U = 2.7 eV on Mo)", "program": "dft", "known_error": "Its classing of a given order agreed with a second analysis for all 137 antiferromagnets in our tests, so it is as sure as the calculated order and structure."}, "notes": ["These values belong to the calculated collinear order, which may well not be the real one, and another order would have others.", "In the calculated order, spins are opposed in half of the Mo–Mo pairs at 5.57 Å and in 3/4 at 5.61 Å. The real crystal's pattern can be another.", "The values leave out spin–orbit coupling.", "The remaining notes are on the crystal's structure and ground state.", "The gap in r²SCAN+U may be too narrow, but a U on Mo or W can also open a gap in a crystal that is really a metal.", "r²SCAN+U can choose the wrong magnetic order, or give one to a crystal that really has none."], "values": {"is_altermagnet": false, "largest_spin_moment_within_a_sphere_μB": 1.68}, "structure": {"cell": {"a": 9.623, "b": 5.62, "c": 5.602, "beta": 125.07}, "sites": [["Ca", "4i", 0.2506, 0, 0.7721], ["Ta", "2a", 0, 0, 0], ["Mo", "2d", 0, 0.5, 0.5], ["O", "4i", 0.2396, 0, 0.3476], ["O", "8j", 0.0605, 0.2446, 0.8203]], "relaxed_in": "r²SCAN+U (U = 2.7 eV on Mo)", "starting_structure": "a calculated one from the Alexandria database"}, "ground_state": {"method": "r²SCAN+U", "program": "dft", "energy_above_hull_meV_per_atom": 0, "magnetic_order": "antiferromagnetic"}, "notes_on_the_results": {"notes": ["It isn't an altermagnet, since a translation takes one spin's atoms to the other's, which makes the two spins' bands the same at every k-point. None of the orders that were searched is one."]}}